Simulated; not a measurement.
{"material": "amorphous Si₆₁K₃₀Na₉ oxide", "nominal_atomic_percent": {"K": 12.42, "Na": 3.73, "O": 58.59, "Si": 25.26}, "how_its_cells_were_made": "The learned potential PET-MAD-S 1.6 cooled 6 melts of about 99 atoms (starting temperature 3700 to 4200 K) at 80 to 93 K/ps, with its pressure corrected to DFT's, to 45% of their starting temperature, and then to 300 K in a few ps. VASP, in r²SCAN+rVV10 without spin, then relaxed each glass's atoms and volume at 0 K. Springs kept the hot anions from pairing. So fast a quench leaves more disorder than a real glass has, and the composition may really crystallise or unmix.", "cell": "Number 6 of 6. One cell's values scatter about the glass's.", "atoms_in_the_cell": {"K": 13, "Na": 3, "O": 58, "Si": 25}, "structure": {"method": "A learned potential's quench, last relaxed in r²SCAN+rVV10 by our DFT code.", "cubic_cell_side_angstrom": 11.7, "positions_angstrom": {"K": [[11.69, 3.24, 4.14], [4.58, 4.08, 3.31], [10.26, 0.82, 0.77], [0.44, 10.35, 4.03], [8.8, 8.45, 6.14], [6.07, 0.64, 0.49], [9.85, 0.37, 7.69], [8.35, 2.62, 3.19], [2.81, 0.88, 6.19], [1.39, 4.86, 0.21], [9.44, 6.42, 9.51], [2.79, 9.49, 1.22], [3.34, 7.03, 9.79]], "Na": [[8.43, 5.8, 4.37], [6.19, 6.02, 6.78], [3.11, 1.76, 1.5]], "O": [[11.31, 8.5, 1.78], [4.78, 2.07, 7.96], [2.79, 0.11, 3.5], [10.75, 7.75, 4.09], [4.15, 7.25, 3.14], [5.12, 11.54, 4.86], [8.49, 5.87, 6.87], [8.83, 3.28, 7.62], [6.32, 0.07, 7.17], [5.33, 5.61, 11.27], [0.31, 5.81, 5.26], [1.23, 9.26, 8.59], [8.46, 9.42, 10.5], [11.61, 7.43, 7.33], [5.18, 0.1, 9.64], [7.22, 1.66, 8.93], [4.88, 10.63, 2.39], [4.96, 1.57, 2.83], [10.27, 3.99, 1.75], [9.5, 4.02, 5.19], [0.19, 5.78, 2.68], [9.25, 9.44, 3.62], [8.32, 3.74, 10.14], [3.19, 5.75, 5.07], [10.84, 6.29, 0.34], [10.86, 4.88, 7.42], [7.78, 10.95, 5.18], [7.45, 11.04, 2.59], [3.65, 3.8, 0.66], [6.18, 6.54, 1.87], [5.92, 9.4, 6.24], [10.19, 9.19, 8.53], [8.87, 8.73, 1.33], [9.73, 0.37, 3.59], [3.65, 8.38, 5.42], [7.42, 7.21, 11.33], [4.77, 7.51, 7.73], [1.49, 7.5, 0.07], [4.17, 4.5, 7.09], [1.68, 7.62, 3.91], [3.56, 9.93, 7.36], [6.38, 4.1, 8.35], [10.92, 8.61, 10.87], [4.04, 4.0, 9.69], [3.44, 9.8, 10.04], [7.58, 4.76, 0.7], [8.14, 2.1, 0.64], [9.38, 6.59, 2.46], [2.21, 3.35, 5.65], [3.39, 0.32, 11.63], [1.77, 5.49, 7.34], [2.56, 0.02, 8.94], [11.52, 10.07, 6.46], [6.41, 8.68, 3.29], [5.99, 3.08, 11.18], [6.49, 9.48, 0.68], [10.41, 11.26, 10.22], [6.26, 6.29, 4.5]], "Si": [[11.66, 7.76, 0.33], [3.17, 7.23, 4.43], [10.47, 5.54, 1.79], [4.38, 0.2, 3.39], [7.7, 3.22, 8.75], [4.69, 4.07, 11.22], [6.32, 9.92, 2.25], [9.38, 4.56, 6.67], [3.65, 11.47, 10.21], [6.63, 6.05, 0.44], [4.8, 3.67, 8.3], [7.6, 3.34, 11.59], [2.6, 10.09, 8.64], [10.04, 9.75, 10.09], [6.27, 10.91, 5.79], [0.27, 5.93, 6.88], [5.79, 7.17, 3.3], [0.29, 6.77, 3.96], [11.59, 9.06, 7.64], [9.87, 8.24, 2.63], [8.64, 10.94, 3.73], [2.75, 4.69, 6.26], [4.51, 8.71, 6.77], [7.85, 8.72, 0.12], [5.86, 0.93, 8.43]]}}, "density": {"method": "The volume that VASP's r²SCAN+rVV10 gave after the learned potential's quench.", "known_error": "It was 4% from the measured density (root mean square) in 45 oxide glasses and dense films.", "g_per_cm3": 2.29}, "thermal_conductivity": {"method": "Calculated by the harmonic theory of Allen and Feldman, in r²SCAN+rVV10 without spin, by our plane-wave PAW DFT code. That relaxed the cell's atoms again at its volume, to 0.003 eV/Å, and found its force constants by perturbation theory, at 500 eV and Γ. They were interpolated to 4×4×4 wavevectors, with the long-ranged forces of the Born charges. A mode's diffusivity sums its couplings to the others by the heat flux, and we gave that sum's delta function a Gaussian's standard deviation of 1.2 meV, which is four spacings of the lower half of the modes. The modes have Bose–Einstein statistics, and the structure is frozen at every temperature. Anharmonicity, the long free paths of sound waves, any electrons' heat and a film's interfaces are left out.", "known_error": "It usually reads low, and it failed its check on films. For about 55 bulk oxide glasses at room temperature, it gave a median 0.8 of the measured value, and 0.65 to 1.1 for eight in ten. About a quarter of those were measured as diffusivities, which we multiplied by our own heat capacities. For 19 oxide and nitride films the median was 0.8 too, but that range was 0.5 to 1.6, and it predicted the changes between one laboratory's films no better than assuming none. In–Zn and In–Ga–Zn oxides read 0.45 to 0.75, and no oxide of Hf or Zr could be checked. Other temperatures are nearly unchecked, and the cold values can be much lower still, as Si₃N₄'s was at 100 K.", "at_300_k_w_per_m_k": 0.594, "along_x_y_and_z_at_300_k_w_per_m_k": [0.581, 0.562, 0.638], "by_temperature_w_per_m_k": {"100 K": 0.344, "150 K": 0.443, "200 K": 0.51, "250 K": 0.557, "300 K": 0.594, "400 K": 0.644, "500 K": 0.677, "600 K": 0.699}}, "dielectric_response": {"method": "Perturbation theory in r²SCAN+rVV10 by our DFT code, on a shifted 2×2×2 mesh, with the ions' part from the harmonic modes at Γ. One soft mode can dominate that part in a cell.", "known_error": "These weren't themselves checked against measurements. In 356 oxide cells both constants were a median 2% above those of a method in VASP, whose static constant erred by about 25% against measured oxides. That one was 1.6 to 1.8 times too high for five of nine films with much La or Zr, and only 0.4 to 0.6 of the four highest measured constants, those of Nb₂O₅, SrTa₂O₆, LaLuO₃ and a bismuth borate.", "electronic_dielectric_constant": 2.18, "static_dielectric_constant": 6.12, "mean_born_charges_e": {"K": 1.16, "Na": 1.01, "O": -1.6, "Si": 2.98}}, "run_times": ["r²SCAN+rVV10 relaxation, perturbation theory with a field and Allen–Feldman sums in our DFT code (99 atoms): 461 s on 16 vCPUs (AMD EPYC)."]}